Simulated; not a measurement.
{"material": "amorphous SiO₂/largely crystalline HfO₂ with an oxide layer of 50% Be and 50% Y", "family": "dipole layers between amorphous silica and largely crystalline hafnia", "design": {"dopant": "Be", "codopant": "Y", "share": 50}, "added_cations_1e14_per_cm2": {"Be": 3.63, "Y": 3.63}, "method": "Learned potentials made this structure. NEP89 quenched the two films, and PET-MAD relaxed them, and then, with every mass set to 25 u, melted the middle of the stack at 5000 K, held it at 3200 K for 4.5 ps, cooled it to 1400 K in 9 ps and then to 100 K, and relaxed it. r²SCAN at 500 eV (PAW, Γ point, dipole correction) then relaxed it for up to 12 steps, towards 0.12 eV/Å. Atoms tagged 0 stayed where the potentials put them, and those tagged 2 moved as one body. The undoped stacks' and crystalline oxides' values were calculated beforehand in the DFT code, with the same PAW files. A threshold shift is the vacuum step of a blank, which is the same stack with a layer of HfO₂, less this stack's.", "check_against_measurements": "This method missed its check: for six elements, differences between mean shifts were 0.32 V off, where 0.25 was allowed and predicting no change gives 0.44. That supports a large change's direction, and not its size. The other quantities are unchecked. No measured shift was compared for Be. Measured with Y alone, in other stacks: −0.14 V for 0.1 nm of its oxide, and −0.22 V for 0.7 nm (Zheng et al., IEEE Transactions on Electron Devices, 2022).", "limits": "There is no silicon channel, gate metal or fixed charge, and the layer was put at the interface by hand. The potentials have no explicit long-range electrostatics. PET-MAD's energies favour large dipoles more than r²SCAN's do, so it probably exaggerates differences between layers. The slab's free faces can set its gap. The melt's height is fixed by an assumed volume for each oxide, which the added thickness mostly repeats.", "note": "This is one small glass. Its step scatters from glass to glass by 0.6 to 1.2 V, depending on the layer, so only the mean of many is a prediction. A state's shares are as the DFT code divides it among the atoms, and another division would give other shares.", "zero_of_the_shifts": "The blank only adds HfO₂ to HfO₂, which should shift nothing, yet its vacuum step lies 0.26 ± 0.05 V from that of the stack with no layer, for an unknown cause. So the zero of these shifts is unsure by about that much, and those from the blank were mostly more negative than the measured ones. This layer's mean shift is negative from the blank and positive from the stack with no layer, so the calculation doesn't show which way it moves a threshold.", "threshold_shift_of_all_cells_V": {"mean": -0.148, "standard_error": 0.07, "cells": 128, "mean_from_the_stack_with_no_layer": 0.117}, "r2SCAN": {"vacuum_step_hafnia_less_silica_eV": -1.317, "slab_gap_eV": 4.353, "highest_filled_state_shares": {"O": 0.95, "Si": 0.04, "Hf": 0.0, "Y": 0.01, "Be": 0.0}, "lowest_empty_state_shares": {"O": 0.4, "Si": 0.0, "Hf": 0.6, "Y": 0.0, "Be": 0.0}, "threshold_shift_V": -0.275, "largest_force_left_eV_per_angstrom": 0.448, "dopants": {"Be": {"effective_coordination_number": 3.18, "oxygen_bond_angstrom": 1.58, "share_of_its_oxygens_on_Si": 0.27, "share_of_its_oxygens_on_Hf": 0.73}, "Y": {"effective_coordination_number": 5.62, "oxygen_bond_angstrom": 2.282, "share_of_its_oxygens_on_Si": 0.43, "share_of_its_oxygens_on_Hf": 0.71}}, "Si_O_Si_bridges": 41, "oxygens_on_one_Si": 14, "O_O_bonds": 0}, "structure_from_the_learned_potentials": {"cell_angstrom": [10.5, 10.5, 28.0], "elements": "O O O Si O Si O Si O O O Si Si O Si O Si O O Si O O O Si Si O O O Si Si O Si O Si O Si O Si O Si O O Si O Si O O O O Si O O O O O O O O O O Si O Si O Si O O O O O Si O O O O O Hf O Hf Hf Hf Hf O O O O Hf O O Hf O O Hf O O Hf O O Hf O O O Hf O O O O Hf O Hf Hf O O O Hf O Hf O Hf O Hf O O Hf O O O O O O O O O O Hf Hf O Hf O Hf O O Hf O Y O O O O Y Be O O O Be O Be Be O O Y Y", "tags": "000101100101110000010110110111000110101010011011010010101100001101010001111121112211212122222212221121112121221222111212111222212112112122122112111111111111111111", "positions_angstrom": [[5.747, 2.725, 7.494], [1.735, 3.892, 5.526], [0.318, 4.396, 7.672], [6.302, 3.01, 8.991], [6.294, 5.914, 7.355], [8.572, 3.447, 12.851], [2.438, 4.024, 9.568], [0.259, 4.372, 6.045], [9.318, 0.576, 5.264], [9.829, 4.464, 12.889], [5.131, 6.697, 5.259], [9.538, 8.168, 11.054], [1.076, 4.778, 9.088], [0.89, 0.179, 16.956], [8.843, 1.992, 5.924], [10.344, 5.91, 5.642], [7.461, 5.685, 8.457], [9.013, 8.357, 5.904], [1.593, 8.544, 7.628], [8.254, 1.396, 10.636], [6.5, 4.325, 5.304], [4.026, 5.823, 10.73], [9.628, 9.083, 12.441], [5.953, 2.95, 5.906], [1.475, 7.955, 9.108], [8.669, 2.75, 11.413], [3.918, 0.04, 8.491], [10.497, 4.582, 10.28], [0.061, 5.326, 11.731], [4.208, 8.924, 8.882], [9.634, 3.344, 5.434], [9.035, 6.769, 6.106], [1.346, 0.962, 8.297], [3.757, 4.26, 10.572], [1.564, 8.393, 13.262], [6.416, 5.857, 5.725], [0.257, 8.502, 10.03], [2.049, 9.017, 6.146], [7.768, 0.406, 11.786], [10.226, 0.905, 8.327], [6.965, 6.392, 9.792], [4.352, 7.884, 7.598], [3.193, 3.701, 6.254], [1.427, 6.371, 9.003], [6.611, 7.737, 10.602], [0.735, 9.336, 5.288], [2.897, 8.439, 9.829], [6.172, 7.318, 12.107], [9.304, 1.963, 7.493], [0.133, 8.792, 13.822], [8.743, 6.346, 7.679], [9.842, 10.011, 7.601], [1.585, 4.139, 14.882], [4.4, 3.028, 5.341], [5.495, 8.699, 9.852], [3.531, 5.275, 6.735], [5.05, 3.502, 9.885], [7.142, 4.188, 12.954], [7.236, 1.981, 5.589], [2.794, 10.474, 6.253], [9.833, 9.723, 6.0], [7.792, 6.409, 5.151], [4.085, 1.244, 15.614], [8.059, 8.52, 10.52], [3.943, 6.858, 6.361], [9.606, 0.916, 9.827], [7.516, 4.09, 8.774], [9.616, 6.651, 11.55], [2.828, 7.73, 5.548], [3.059, 2.506, 7.376], [2.815, 0.906, 7.606], [7.021, 1.701, 9.615], [0.037, 10.232, 14.588], [5.741, 0.361, 18.68], [0.905, 4.931, 17.427], [2.291, 8.104, 19.22], [0.529, 5.682, 22.419], [7.475, 3.072, 17.086], [5.489, 4.035, 17.114], [0.517, 1.411, 18.629], [2.28, 8.346, 21.314], [7.528, 5.683, 22.419], [2.929, 1.889, 14.696], [10.5, 2.511, 16.93], [7.529, 6.935, 20.835], [3.906, 7.892, 17.227], [9.278, 8.346, 21.317], [5.693, 2.913, 19.105], [7.526, 4.211, 21.031], [5.775, 3.095, 21.321], [0.527, 9.461, 21.031], [9.276, 4.535, 22.846], [7.529, 0.43, 22.425], [7.526, 1.684, 20.843], [9.634, 5.205, 15.711], [0.528, 0.429, 22.425], [5.782, 9.783, 22.846], [2.278, 4.532, 22.849], [3.363, 4.115, 13.988], [9.141, 5.61, 18.613], [7.531, 9.464, 21.028], [2.252, 5.643, 19.313], [7.606, 6.98, 18.75], [9.27, 0.357, 18.643], [5.773, 1.727, 22.797], [4.328, 2.252, 16.903], [2.276, 6.975, 22.787], [9.287, 4.058, 17.386], [5.778, 6.978, 22.789], [4.027, 5.682, 22.417], [7.394, 1.136, 14.923], [4.024, 4.209, 21.029], [9.276, 9.781, 22.849], [9.279, 1.725, 22.797], [2.304, 9.227, 17.533], [9.362, 8.046, 19.208], [6.168, 5.8, 13.532], [2.275, 1.722, 22.8], [0.549, 6.665, 18.747], [5.775, 4.537, 22.843], [4.053, 1.516, 18.814], [5.772, 8.017, 19.184], [5.152, 4.196, 15.1], [2.276, 3.092, 21.324], [0.528, 6.934, 20.834], [4.028, 6.935, 20.834], [2.28, 9.78, 22.844], [1.535, 5.689, 12.192], [9.28, 6.976, 22.791], [2.432, 0.286, 18.888], [2.251, 2.887, 19.031], [0.528, 1.682, 20.842], [5.45, 1.143, 14.78], [0.734, 7.97, 17.192], [9.276, 3.094, 21.323], [4.031, 6.564, 18.731], [4.025, 1.683, 20.842], [5.781, 8.346, 21.315], [6.078, 5.685, 18.115], [4.03, 0.43, 22.424], [4.032, 9.462, 21.03], [9.254, 2.859, 19.16], [7.562, 1.508, 18.615], [0.528, 4.209, 21.032], [0.732, 1.735, 15.076], [3.717, 4.799, 17.628], [3.536, 3.602, 12.088], [3.787, 10.338, 16.386], [9.807, 7.766, 14.789], [9.458, 9.314, 16.752], [8.944, 6.465, 15.026], [7.624, 8.116, 17.13], [8.829, 2.388, 14.114], [7.42, 6.427, 14.784], [0.702, 4.936, 15.846], [4.081, 5.997, 13.663], [2.264, 4.409, 18.309], [8.288, 9.938, 12.776], [7.557, 0.409, 16.746], [7.793, 9.936, 14.214], [3.047, 7.158, 12.106], [5.757, 9.201, 17.249]]}, "structure_after_r2SCAN": {"cell_angstrom": [10.5, 10.5, 28.0], "elements": "O O O Si O Si O Si O O O Si Si O Si O Si O O Si O O O Si Si O O O Si Si O Si O Si O Si O Si O Si O O Si O Si O O O O Si O O O O O O O O O O Si O Si O Si O O O O O Si O O O O O Hf O Hf Hf Hf Hf O O O O Hf O O Hf O O Hf O O Hf O O Hf O O O Hf O O O O Hf O Hf Hf O O O Hf O Hf O Hf O Hf O O Hf O O O O O O O O O O Hf Hf O Hf O Hf O O Hf O Y O O O O Y Be O O O Be O Be Be O O Y Y", "tags": "000101100101110000010110110111000110101010011011010010101100001101010001111121112211212122222212221121112121221222111212111222212112112122122112111111111111111111", "positions_angstrom": [[5.747, 2.725, 7.494], [1.735, 3.892, 5.526], [0.318, 4.396, 7.672], [6.299, 3.031, 8.986], [6.294, 5.914, 7.355], [8.866, 3.685, 12.668], [2.457, 4.085, 9.533], [0.259, 4.372, 6.045], [9.318, 0.576, 5.264], [10.215, 4.579, 12.726], [5.131, 6.697, 5.259], [9.546, 8.236, 10.987], [1.127, 4.853, 9.016], [1.339, 0.594, 16.537], [8.843, 1.992, 5.924], [10.344, 5.91, 5.642], [7.461, 5.685, 8.457], [9.013, 8.357, 5.904], [1.593, 8.544, 7.628], [8.334, 1.572, 10.63], [6.5, 4.325, 5.304], [4.084, 6.002, 10.543], [9.791, 9.272, 12.233], [5.953, 2.95, 5.906], [1.504, 7.927, 9.08], [8.831, 2.975, 11.22], [3.918, 0.04, 8.491], [10.524, 4.848, 10.172], [0.163, 5.617, 11.593], [4.194, 8.939, 8.846], [9.634, 3.344, 5.434], [9.035, 6.769, 6.106], [1.346, 0.962, 8.297], [3.798, 4.442, 10.456], [1.805, 8.855, 13.101], [6.416, 5.857, 5.725], [0.176, 8.408, 9.863], [2.049, 9.017, 6.146], [7.93, 0.72, 11.938], [10.226, 0.905, 8.327], [7.076, 6.521, 9.76], [4.352, 7.884, 7.598], [3.193, 3.701, 6.254], [1.58, 6.381, 8.804], [6.597, 7.828, 10.562], [0.735, 9.336, 5.288], [2.885, 8.494, 9.805], [6.09, 7.471, 12.036], [9.304, 1.963, 7.493], [0.327, 9.15, 13.598], [8.743, 6.346, 7.679], [9.842, 10.011, 7.601], [1.859, 4.475, 14.578], [4.4, 3.028, 5.341], [5.501, 8.772, 9.791], [3.531, 5.275, 6.735], [5.062, 3.597, 9.829], [7.494, 4.518, 12.767], [7.236, 1.981, 5.589], [2.794, 10.474, 6.253], [9.833, 9.723, 6.0], [7.792, 6.409, 5.151], [4.519, 1.625, 15.236], [8.002, 8.72, 10.7], [3.943, 6.858, 6.361], [9.606, 0.923, 9.824], [7.516, 4.09, 8.774], [9.484, 6.754, 11.569], [2.828, 7.73, 5.548], [3.059, 2.506, 7.376], [2.815, 0.906, 7.606], [7.019, 1.749, 9.675], [0.031, 10.607, 14.306], [6.195, 0.78, 18.248], [1.337, 5.379, 17.056], [2.756, 8.558, 18.805], [0.986, 6.153, 21.997], [7.914, 3.52, 16.807], [5.954, 4.427, 16.813], [0.992, 1.861, 18.223], [2.737, 8.817, 20.892], [7.985, 6.154, 21.997], [3.256, 2.204, 14.42], [10.947, 2.946, 16.559], [7.987, 7.406, 20.413], [4.36, 8.283, 16.795], [9.735, 8.817, 20.895], [6.098, 3.347, 18.706], [7.984, 4.682, 20.609], [6.233, 3.566, 20.899], [0.985, 9.932, 20.609], [9.734, 5.006, 22.424], [7.987, 0.901, 22.003], [7.983, 2.155, 20.421], [9.982, 5.591, 15.385], [0.986, 0.9, 22.003], [6.24, 10.254, 22.424], [2.736, 5.004, 22.427], [3.641, 4.358, 13.838], [9.592, 6.052, 18.261], [7.988, 9.935, 20.606], [2.714, 6.088, 18.916], [8.038, 7.393, 18.354], [9.711, 0.815, 18.229], [6.23, 2.198, 22.376], [4.773, 2.643, 16.509], [2.734, 7.446, 22.365], [9.707, 4.464, 17.067], [6.235, 7.449, 22.367], [4.484, 6.153, 21.995], [7.745, 1.11, 14.294], [4.482, 4.68, 20.607], [9.733, 10.252, 22.427], [9.737, 2.196, 22.376], [2.763, 9.63, 17.104], [9.817, 8.524, 18.753], [6.395, 5.983, 13.493], [2.733, 2.194, 22.378], [1.011, 7.092, 18.34], [6.233, 5.008, 22.421], [4.503, 1.9, 18.416], [6.222, 8.471, 18.761], [5.559, 4.525, 14.796], [2.733, 3.563, 20.902], [0.985, 7.405, 20.412], [4.486, 7.406, 20.412], [2.738, 10.251, 22.422], [1.561, 6.278, 11.83], [9.738, 7.447, 22.369], [2.877, 0.715, 18.467], [2.691, 3.333, 18.611], [0.985, 2.153, 20.42], [5.836, 1.558, 14.326], [1.218, 8.374, 16.775], [9.733, 3.566, 20.901], [4.489, 6.995, 18.322], [4.482, 2.154, 20.42], [6.238, 8.817, 20.893], [6.509, 6.103, 17.782], [4.488, 0.901, 22.002], [4.49, 9.933, 20.609], [9.746, 3.285, 18.788], [7.991, 1.905, 18.174], [0.985, 4.68, 20.61], [1.007, 2.064, 14.717], [4.161, 5.221, 17.226], [3.596, 3.83, 11.972], [4.258, 10.711, 15.984], [10.074, 8.106, 14.572], [9.881, 9.707, 16.551], [9.212, 6.837, 14.809], [8.064, 8.49, 16.735], [9.139, 2.593, 13.868], [7.683, 6.712, 14.643], [1.038, 5.353, 15.506], [4.238, 6.237, 13.536], [2.715, 4.854, 17.903], [8.232, 9.809, 12.492], [7.964, 0.784, 16.267], [7.687, 9.733, 13.904], [3.28, 7.454, 12.008], [6.225, 9.594, 16.768]]}, "run_times": ["melt and quench of 2 cells with the learned potential PET-MAD, 64 runs (162 atoms): 2,547 to 5,842 s each on 4 vCPUs (AMD EPYC, Intel Xeon).", "r²SCAN relaxation, 128 runs (162 atoms): 96 to 943 s each on 16 vCPUs (AMD EPYC, Intel Xeon).", "HSE06 single point, 4 runs (162 atoms): 410 to 901 s each on 16 vCPUs (AMD EPYC, Intel Xeon)."]}